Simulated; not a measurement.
{"formula": "CaAg11Al", "space_group": "C2/m", "property": "orbital make-up of the electronic states", "method": {"name": "r²SCAN, with Löwdin's projections of the states", "program": "our DFT code", "known_error": "In our tests on 61 crystals, our DFT code and VASP agreed within 0.05 eV on a centre and 1 point on a share nine times in ten, but another choice of orbitals often changes a share by 10 to 60% of itself, and typically moves a centre by 0.1 eV, or by 0.3 for an early metal's d and 0.7 for a metal's p."}, "notes": ["Our DFT code projects the states on free atoms' orbitals, made orthogonal by Löwdin's method, and our own script averages over energy, so counts and shares are approximate.", "A shell's centre is the mean energy of the middle 80% of its filled states, over all its element's atoms, and its marks are the means around their 10% and 90% points. Its count includes its share of the bonds, so a formally empty shell has one too.", "Energies are from the Fermi level, and states are counted down to −12 eV, or −17 for Al 3p. A shell may have gaps between its marks, so its centre is a mean and needn't be a level. Weight in a distant band can pull a mark far out, and the centre too.", "Densities of states are of both spins, and are converged to about 5%, except beside narrow peaks and in dips. Those at the Fermi level are averaged over about 0.1 eV, so beside a steep edge they take in its tail.", "The empty d shell of Ca is projected on for the shares, and not for the counts.", "The d shell of Ca is wide enough to take in part of the neighbours' states, so its weight at the Fermi level can be too high."], "caution": "Some of these results are doubtful; see the notes after them.", "values": {"filled_shells": {"Ag 4d": {"electrons_per_atom": 9.9, "centre_eV": -4.91, "lower_mark_eV": -6.2, "upper_mark_eV": -3.6}, "Al 3p": {"electrons_per_atom": 2.8, "centre_eV": -3.19, "lower_mark_eV": -6.4, "upper_mark_eV": -0.4}}, "states_at_the_fermi_level_per_eV_per_atom": 0.29, "mean_states_per_eV_per_atom_in_ranges_from_the_fermi_level": {"−1.5 to 0 eV": 0.28, "−0.3 to 0 eV": 0.3, "0 to 0.3 eV": 0.3, "0 to 1.5 eV": 0.32}, "shares_at_the_fermi_level_percent": {"Al 3p": 17, "Ag 4d": 12, "Ca 3d": 10, "the rest": 62}, "states_at_the_fermi_level_per_eV_per_atom_of_its_element": {"Ca 3d": 0.37, "Ag 4d": 0.041, "Al 3p": 0.63}}, "structure": {"cell": {"a": 5.397, "b": 13.416, "c": 7.152, "beta": 110.47}, "sites": [["Ca", "2a", 0, 0, 0], ["Ag", "2c", 0, 0, 0.5], ["Ag", "4e", 0.25, 0.25, 0], ["Ag", "8j", 0.0957, 0.3929, 0.2203], ["Ag", "8j", 0.1705, 0.1751, 0.3539], ["Al", "2d", 0, 0.5, 0.5]], "relaxed_in": "r²SCAN", "starting_structure": "a calculated one from the Alexandria database"}, "ground_state": {"method": "r²SCAN", "program": "our DFT code", "energy_above_hull_meV_per_atom": 15, "magnetic_order": "none"}, "notes_on_the_results": {"notes": ["Within 1.5 eV of the Fermi level the density of states, per eV and atom and averaged over about 0.1 eV, is highest (0.37) at +0.70 eV. Within 1.5 eV of the Fermi level it is lowest (0.26) at −1.15 eV.", "The rest of the states lies in shells that aren't named, such as most elements' outer s, or in no orbital, as between the atoms. At the Fermi level it is so large that the named shells are a poor description. Most metals' empty p shells aren't projected on, so their neighbours' counts and shares take in part of that weight."]}, "run_times": {"this_property": ["Our DFT code, r²SCAN single point with density of states, 2 runs (13 atoms, 384 k-points, 1,960-point k-mesh for the density of states): 84 to 89 s each on 16 vCPUs (AMD EPYC).", "Of these, the runs added for the analysis of the shells (methods run: r²SCAN) used 22 vCPU-minutes.", "Of these, the runs added for the analysis of the Fermi level (methods run: r²SCAN) used 24 vCPU-minutes.", "A calculation may also rest on runs that weren't added for it."]}}